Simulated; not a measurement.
{"formula": "SmMoO4Cl", "space_group": "C2/m", "property": "Bader charges", "method": {"name": "r²SCAN, with Bader's analysis of the density", "program": "our DFT code", "known_error": "In our tests on ten compounds of lanthanides with 4f in the core, our DFT code's charge on the lanthanide was 0.03 to 0.08 e higher than VASP's, and no other element's differed by more."}, "notes": ["Sites are numbered by element in the order of the structure's list, and are given only where an element's atoms differ by 0.05 e or more.", "A Bader charge is not an oxidation state: in a salt it's usually smaller, and in an alloy it also counts how the atoms share the space.", "Our own script averages the atoms' charges, and gives any maximum of the density on a bond between two like atoms of a non-metal or metalloid to those atoms.", "The remaining notes are on the crystal's structure and ground state.", "Sm is calculated as trivalent, with its 4f electrons held in the core, so their moment and levels are left out. Its PAW file is pslibrary's, regenerated with an added f projector that was set by agreement with VASP.", "Sm's empty 4f level may really lie below the conduction band, and narrow the gap.", "The gap in r²SCAN is usually too narrow, unless a real 4f level lies inside it."], "values": {"mean_charges_e": {"Sm": 2.29, "Mo": 2.76, "O": -1.08, "Cl": -0.74}, "charges_of_unlike_sites_e": {"O1": -1.02, "O2": -1.05, "O3": -1.12}, "mean_basin_volumes_Å3": {"Sm": 15.3, "Mo": 11.1, "O": 16.6, "Cl": 31.7}}, "structure": {"cell": {"a": 10.383, "b": 7.38, "c": 6.918, "beta": 106.84}, "sites": [["Sm", "4i", 0.2229, 0, 0.1125], ["Mo", "4i", 0.3626, 0, 0.7324], ["O", "4i", 0.2947, 0, 0.4709], ["O", "4i", 0.4617, 0, 0.2053], ["O", "8j", 0.1969, 0.3142, 0.1513], ["Cl", "4i", 0.0104, 0, 0.7621]], "relaxed_in": "r²SCAN", "starting_structure": "a calculated one from the Materials Project"}, "ground_state": {"method": "r²SCAN", "program": "our DFT code", "energy_above_hull_meV_per_atom": 0, "magnetic_order_without_4f_moments": "none"}, "run_times": {"this_property": ["Our DFT code, r²SCAN single point with Bader charges (14 atoms, 160 k-points): 29 s on 4 vCPUs (AMD EPYC)."]}}